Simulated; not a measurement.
{"formula": "LaGa2Ge2", "space_group": "I4/mmm", "property": "relaxed structure and formation energy", "method": {"name": "r²SCAN", "program": "dft", "known_error": "On alloys and other crystals with few anions or none in our tests, it missed measured formation enthalpies by 0.05 eV per atom and volumes by 1.5% on average. Its competing phases and elements may have used any of our builds. Put on one zero, their energies agreed within 0.13 meV per atom in nine of ten, but about one magnetic run in fifty ended in another state."}, "notes": ["A learned potential took the relaxation's first steps, and DFT finished it. No distortion of lower symmetry was looked for, except any that an order of spins or orbitals brings, so the crystal may be unstable against one.", "The hull is built from a list of measured and predicted phases of these elements, in the same method. Most of those were relaxed by a learned potential and then loosely by DFT, which in a few left the potential's cell as it was.", "The states at the Fermi level are averaged over about 0.1 eV.", "The formation energy is relative to double hcp La, α-Ga and diamond Ge."], "values": {"formation_energy_eV_per_atom": -0.438, "energy_above_hull_meV_per_atom": 92, "cohesive_energy_eV_per_atom": 3.91, "band_gap_eV": 0.0, "states_at_fermi_level_per_eV_per_atom": 0.38, "unenhanced_sommerfeld_coefficient_mJ_per_K2_per_mol_of_atoms": 0.88, "density_g_per_cm3": 6.63, "volume_Å3_per_atom": 21.22, "magnetic_order": "none", "dimensions_of_bonding": 3, "is_polar": false, "nearest_neighbours_Å": {"Ga–Ga": 2.49, "Ga–Ge": 2.62, "La–Ge": 3.33}, "neighbours": {"La": "8 Ge at 3.33 Å and 10 Ga (2 at 3.39 and 8 at 3.61 Å)", "Ga": "1 Ga at 2.49 Å, 4 Ge at 2.62 Å and 5 La (1 at 3.39 and 4 at 3.61 Å)", "Ge": "4 Ga at 2.62 Å and 4 La at 3.33 Å"}, "shortest_distances_of_other_pairs_Å": {"Ge–Ge": 3.38}, "lowest_mixture_of_other_formulas": [{"formula": "LaGa3", "space_group": "C2/m", "share_of_atoms": 0.4, "formation_energy_eV_per_atom": -0.682, "structure_is_by_analogy": true}, {"formula": "LaGaGe", "space_group": "P3m1", "share_of_atoms": 0.3, "formation_energy_eV_per_atom": -0.86, "structure_is_from": "Alexandria"}, {"formula": "Ge", "share_of_atoms": 0.3}], "energy_above_that_mixture_meV_per_atom": 92}, "structure": {"cell": {"a": 4.786, "c": 9.264}, "sites": [["La", "2a", 0, 0, 0], ["Ga", "4e", 0, 0, 0.3656], ["Ge", "4d", 0, 0.5, 0.25]], "relaxed_in": "r²SCAN", "before_relaxation": {"source": "a calculated one from the Open Quantum Materials Database", "space_group": "I4/mmm", "cell": {"a": 4.692, "c": 9.409}, "sites": [["La", "2a", 0, 0, 0], ["Ga", "4e", 0, 0, 0.3672], ["Ge", "4d", 0, 0.5, 0.25]]}}, "notes_on_the_results": {"notes": ["Another structure of this formula, one built by analogy with a form of LaAl₂Ge₂, in space group P-3m1, lies 55 meV per atom below the crystal. That structure has a formation energy of −0.493 eV per atom and 22.8 Å³ per atom, and is listed with 5 atoms in its primitive cell. On its own mesh of k-points, that structure's gap is zero in r²SCAN.", "No lower state came from starting with parallel or opposed spins."]}, "run_times": {"relaxation_and_ground_state": ["The learned potential PET-MAD, first guess at the structure, which DFT may not use (5 atoms): 18 s on 4 vCPUs (Intel Xeon).", "r²SCAN single point, 7 runs: from 7 s (5 atoms, 288 k-points, light settings) to 17 s (10 atoms, 144 k-points, spin-polarised, light settings) on 4 vCPUs (Intel Xeon), summing to 85 s.", "r²SCAN single point (10 atoms, 144 k-points, spin-polarised, light settings): 10 s on 16 vCPUs (Intel Xeon).", "r²SCAN relaxation (5 atoms, 400 k-points, 5 steps): 17 s on 4 vCPUs (Intel Xeon).", "r²SCAN single point with band energies (5 atoms, 432 k-points, bands at 199 k-points): 20 s on 4 vCPUs (Intel Xeon).", "Together these used 12 vCPU-minutes."]}}